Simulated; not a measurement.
{"reaction": "AlCl3(OH2) → AlCl3 + H2O", "what": "Loss of OH2 from aquatrichloroaluminium as a neutral molecule, in the gas", "ligands": {"OH2": "aqua"}, "about": "Each species is calculated as one uncharged molecule in vacuum, in its lowest form found, whatever its form in a real solid, liquid or vapour. Molecules are chosen to fill series, and some have never been made.", "series": ["Loss of OH2 from MCl3(OH2) as a neutral molecule, in the gas", "Loss of L from AlCl3L as a neutral molecule, in the gas", "Loss of OH2 from Al(OH2)Z3 as a neutral molecule, in the gas"], "method": {"program": "The DFT code, in Gaussian basis sets, with all electrons and scalar relativity (X2C).", "structures": "Shapes, conformers and spins were searched with the learned potential OrbMol-v2. The lowest few of each spin were then relaxed in PBE0-D3(BJ), which also gave the harmonic vibrations. That used x2c-TZVPPall on C and H, and the energies' basis on other atoms.", "energies": "Single points on those structures, each with a search for lower electronic states, in x2c-TZVPPall (quadruple zeta from K on) with added diffuse functions, and with no counterpoise correction. Open shells are unrestricted, and so is a singlet where that lowers it. Each species has the spin that is lowest in ωB97M-V, which is the main method. ωB97M(2) is a double hybrid.", "CCSD(T)": "On restricted Hartree–Fock orbitals, in x2c-TZVPPall, plus MP2's change on going to x2c-QZVPPall with added diffuse functions. Hf to Hg instead have cc-pwCVTZ-PP and cc-pwCVQZ-PP, with core potentials. The valence is correlated, with any shells just under it, and the rest is frozen. It isn't extrapolated to a complete basis.", "thermal_terms": "An ideal gas at 1 bar, of rigid rotors with PBE0-D3(BJ)'s unscaled harmonic vibrations. The entropy of modes under about 100 cm⁻¹ is damped by Grimme's formula. Only one conformer counts, so entropies and free energies of floppy molecules are rough. All the methods share these terms, and the spin–orbit shift.", "charges_and_bond_orders": "Intrinsic charges and spin populations come from the DFT code's own form of intrinsic atomic orbitals, and bond orders are Wiberg–Mayer indices in similar orbitals.", "spin_orbit_coupling": "Only degenerate radicals' first-order lowering is counted, from their PBE0 orbitals, or for a free atom from the DFT code's built-in PBE atom."}, "check_against_measurements": "On 25 measured binding enthalpies of neutral ligands (mostly CO on transition metals, and amines and ethers on group 13), ωB97M-V is off by a mean of 13 kJ/mol (12%), and misses the marks that were set beforehand. Its changes between like molecules are 52% off, and 23 of the 27 clear ones have the right sign. The other methods' mean errors are PBE0-D3(BJ) 14% (a miss), r²SCAN-D4 17% (a miss), ωB97M(2) 27% (a miss), CCSD(T) 9.9% on 18. CCSD(T)'s leaves out 2 cases with a free Cu atom or opposed spins, withheld by a rule made after this check showed that such values can be far off.", "check_of_the_search": "Of 139 random reactions that were searched again, with 2.5 times the effort and other random starts, 0 of 263 species and 2 of 32 saddles came out over 4 kJ/mol lower. The largest fall in a barrier was 41 kJ/mol (13%). The reaction enthalpies moved by a mean of 0.1 kJ/mol (0.04%). That leaves out 1 whose repeat hadn't ended.", "products_less_reactants": {"enthalpy_at_298_K_kJ_per_mol": {"ωB97M-V": 110.9, "PBE0-D3(BJ)": 110.1, "r²SCAN-D4": 112.9, "ωB97M(2)": 109.1, "CCSD(T)": 108.4}, "agreement": "The 5 values agree on its sign. They span 5 kJ/mol, or 4% of ωB97M-V's.", "its_parts_kJ_per_mol": {"ωB97M-V electronic energy": 118.5, "spin–orbit shift": 0.0, "PBE0-D3(BJ) zero-point energy": -10.5, "heating to 298 K": 3.0}, "PBE0-D3(BJ)_entropy_at_298_K_J_per_mol_K": 127, "ωB97M-V_Gibbs_energy_at_1_bar_kJ_per_mol": {"298 K": 73, "500 K": 47, "700 K": 22}, "D3(BJ)_dispersion's_part_of_PBE0's_value_kJ_per_mol": 6.9}, "the_broken_bond_in_PBE0-D3(BJ)": {"ligand": "OH2", "distances_Å": {"Al–O": 1.946}, "bond_order": 0.34, "relaxed_force_constant_N_per_m": 120, "ligand's_intrinsic_charge_e": 0.2, "ligand's_Bader_charge_e": 0.01, "electronic_energy_to_part_the_unrelaxed_fragments_kJ_per_mol": 142, "their_relaxation_afterwards_kJ_per_mol": {"the rest": -23, "the ligand": -1}}, "ceilings_on_the_rate": {"method": "A rough ceiling, as no path was searched: the equilibrium constant, times the rate at which the two products would rejoin if every collision of hard spheres 5 Å across did so, and at most kT/h. A barrier to rejoining, a change of spin or the need to line up makes the real rate lower, perhaps by powers of ten. It's the forward rate alone, in the high-pressure limit, so a small molecule at a reactor's pressure can be far slower, and a surface far faster. The rates aren't checked against measurements, and an error of 10 kJ/mol changes one 8-fold at 300 °C. The methods share their entropies, whose error can be tenfold too, and isn't in the spread.", "200 °C": {"log10_of_the_rate_per_s": {"ωB97M-V": 4.4, "PBE0-D3(BJ)": 4.5, "r²SCAN-D4": 4.2, "ωB97M(2)": 4.6, "CCSD(T)": 4.7}, "spread_across_methods_in_powers_of_ten": 0.5, "in_ωB97M-V": {"set_by": "the products' parting", "ΔH_kJ_per_mol": 109, "log10_of_the_prefactor_of_exp(−ΔH/RT)_per_s": 16.5}}, "300 °C": {"log10_of_the_rate_per_s": {"ωB97M-V": 6.5, "PBE0-D3(BJ)": 6.6, "r²SCAN-D4": 6.3, "ωB97M(2)": 6.7, "CCSD(T)": 6.7}, "spread_across_methods_in_powers_of_ten": 0.4, "in_ωB97M-V": {"set_by": "the products' parting", "ΔH_kJ_per_mol": 108, "log10_of_the_prefactor_of_exp(−ΔH/RT)_per_s": 16.3}}, "400 °C": {"log10_of_the_rate_per_s": {"ωB97M-V": 7.9, "PBE0-D3(BJ)": 8.0, "r²SCAN-D4": 7.8, "ωB97M(2)": 8.1, "CCSD(T)": 8.1}, "spread_across_methods_in_powers_of_ten": 0.4, "in_ωB97M-V": {"set_by": "the products' parting", "ΔH_kJ_per_mol": 107, "log10_of_the_prefactor_of_exp(−ΔH/RT)_per_s": 16.2}}}, "species": [{"species": "AlCl3(OH2)", "name": "aquatrichloroaluminium", "formula": "H2AlCl3O", "spin": "singlet", "starts_relaxed": {"by the learned potential": 40, "by DFT, until clearly higher": 4}, "in_PBE0-D3(BJ)": {"bonds_to_the_centre": [{"ligand": "Cl", "count": 2, "distances_Å": {"Al–Cl": 2.111}, "bond_order": 0.85, "relaxed_force_constant_N_per_m": 228, "ligand's_intrinsic_charge_e": -0.41}, {"ligand": "Cl", "count": 1, "distances_Å": {"Al–Cl": 2.09}, "bond_order": 0.89, "relaxed_force_constant_N_per_m": 257, "ligand's_intrinsic_charge_e": -0.39}, {"ligand": "OH2", "count": 1, "distances_Å": {"Al–O": 1.946}, "bond_order": 0.34, "relaxed_force_constant_N_per_m": 120, "ligand's_intrinsic_charge_e": 0.2}], "angles_degrees": {"Cl–Al–Cl": [117], "Cl–Al–O": [97, 106]}, "centre's_charge_e": {"intrinsic": 1.02, "Bader": 2.45}, "dipole_moment_D": 5.08, "highest_filled_level_eV": -8.74, "orbital_gap_eV": 7.35, "zero_point_energy_kJ_per_mol": 79.9, "entropy_at_298_K_J_per_mol_K": 375, "strongest_harmonic_infrared_bands_[cm⁻¹,km/mol]": [[483, 200], [602, 255], [712, 109], [1623, 124], [3871, 176]], "atoms_Å": "Al 0.000 0.000 0.000; Cl 1.025 -1.438 -1.156; Cl -0.990 1.519 -1.040; Cl -0.878 -0.650 1.806; O 1.569 0.842 0.784; H 1.563 0.791 1.747; H 2.389 0.448 0.462"}}, {"species": "AlCl3", "name": "aluminium trichloride", "formula": "AlCl3", "spin": "singlet", "starts_relaxed": {"by the learned potential": 16, "by DFT, until clearly higher": 3}, "in_PBE0-D3(BJ)": {"bonds_to_the_centre": [{"ligand": "Cl", "count": 3, "distances_Å": {"Al–Cl": 2.068}, "bond_order": 0.96, "relaxed_force_constant_N_per_m": 283, "ligand's_intrinsic_charge_e": -0.35}], "angles_degrees": {"Cl–Al–Cl": [120]}, "centre's_charge_e": {"intrinsic": 1.05, "Bader": 2.4}, "dipole_moment_D": 0.0, "highest_filled_level_eV": -9.4, "orbital_gap_eV": 7.9, "zero_point_energy_kJ_per_mol": 12.7, "entropy_at_298_K_J_per_mol_K": 313, "strongest_harmonic_infrared_bands_[cm⁻¹,km/mol]": [[143, 14], [202, 31], [624, 345]], "atoms_Å": "Al 0.000 0.000 0.000; Cl 0.428 1.221 -1.613; Cl 1.444 -0.356 1.436; Cl -1.870 -0.864 0.178"}}, {"species": "H2O", "name": "water", "formula": "H2O", "smiles": "O", "spin": "singlet"}], "run_times": ["search over shapes, conformers and spins, with the learned potential OrbMol-v2, 3 runs (3 to 7 atoms): 13 to 29 s each on 4 vCPUs (AMD EPYC, Intel Xeon).", "PBE0-D3(BJ) relaxations and vibrations, in the DFT code, 3 runs (3 to 7 atoms): 7 to 270 s each on 4 vCPUs (AMD EPYC).", "single points in four functionals, with PBE0's charges and bond orders, in the DFT code, 3 runs (3 to 7 atoms): 13 to 58 s each on 4 vCPUs (AMD EPYC).", "CCSD(T) in a triple-zeta basis, and MP2 in a quadruple-zeta one, in the DFT code, 2 runs (4 to 7 atoms): 6 to 29 s each on 8 vCPUs (AMD EPYC).", "CCSD(T) in a triple-zeta basis, and MP2 in a quadruple-zeta one, in the DFT code (3 atoms): 3 s on 4 vCPUs (AMD EPYC).", "PBE0-D3(BJ) single points of the two unrelaxed fragments, in the DFT code (4 atoms): 8 s on 4 vCPUs (AMD EPYC)."]}